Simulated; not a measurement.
{"formula": "Zr3PtC", "space_group": "Imma", "property": "relaxed structure and formation energy", "method": {"name": "r²SCAN", "program": "dft", "known_error": "On alloys and other crystals with few anions or none in our tests, it missed measured formation enthalpies by 0.05 eV per atom and volumes by 1.5% on average. Its competing phases and elements may have used any of our builds. Put on one zero, their energies agreed within 0.13 meV per atom in nine of ten, but about one magnetic run in fifty ended in another state."}, "notes": ["A learned potential took the relaxation's first steps, and DFT finished it. No distortion of lower symmetry was looked for, except any that an order of spins or orbitals brings, so the crystal may be unstable against one.", "The values with spin–orbit coupling rest on a further run, with no atom moved. All the others leave it out.", "The hull is built from a list of measured and predicted phases of these elements, in the same method. Most of those were relaxed by a learned potential and then loosely by DFT, which in a few left the potential's cell as it was.", "In our tests the cohesive energies of 22 transition metals missed by 0.4 eV per atom on average, and a compound carries its elements' errors in proportion.", "The states at the Fermi level are averaged over about 0.1 eV.", "A label such as Zr1 counts that element's sites, in the structure's order.", "The formation energy is relative to ω-Zr (lower in r²SCAN than its usual form), fcc Pt and graphite."], "values": {"formation_energy_eV_per_atom": -0.93, "energy_above_hull_meV_per_atom": 17, "cohesive_energy_eV_per_atom": 7.0, "band_gap_eV": 0.0, "states_at_fermi_level_per_eV_per_atom": 0.35, "unenhanced_sommerfeld_coefficient_mJ_per_K2_per_mol_of_atoms": 0.84, "density_g_per_cm3": 8.87, "volume_Å3_per_atom": 18.0, "magnetic_order": "none", "formation_energy_with_spin_orbit_eV_per_atom": -0.932, "band_gap_with_spin_orbit_eV": 0.0, "states_at_fermi_level_with_spin_orbit_per_eV_per_atom": 0.36, "dimensions_of_bonding": 3, "is_polar": false, "nearest_neighbours_Å": {"Zr–C": 2.29, "Zr–Pt": 2.64}, "neighbours": {"Zr1": "2 C at 2.32 Å (148° apart), 4 Pt (1 at 2.64, 2 at 3.28 and 1 at 3.66 Å) and 10 Zr (4 at 3.24, 4 at 3.29 and 2 at 3.71 Å)", "Zr2": "2 C at 2.29 Å (156° apart), 2 Pt at 2.78 Å and 9 Zr at 3.19 to 3.50 Å", "Pt": "7 Zr (1 at 2.64, 4 at 2.78 and 2 at 3.28 Å)", "C": "6 Zr (4 at 2.29 and 2 at 2.32 Å) [CZr₆ octahedron]"}, "lowest_mixture_of_other_formulas": [{"formula": "Zr3C2", "space_group": "Fddd", "share_of_atoms": 0.5, "formation_energy_eV_per_atom": -0.885, "structure_is_from": "OQMD"}, {"formula": "Zr2Pt", "space_group": "I4/mcm", "share_of_atoms": 0.3, "formation_energy_eV_per_atom": -0.825, "structure_is_by_analogy": true}, {"formula": "ZrPt", "space_group": "Cmcm", "share_of_atoms": 0.2, "formation_energy_eV_per_atom": -1.207, "structure_is_from": "the Materials Project"}], "energy_above_that_mixture_meV_per_atom": 1}, "structure": {"cell": {"a": 6.383, "b": 8.949, "c": 6.304}, "sites": [["Zr", "4e", 0, 0.25, 0.1004], ["Zr", "8g", 0.25, 0.5542, 0.25], ["Pt", "4e", 0, 0.25, 0.5196], ["C", "4a", 0, 0, 0]], "relaxed_in": "r²SCAN", "before_relaxation": {"source": "a calculated one from the Open Quantum Materials Database", "space_group": "Imma", "cell": {"a": 6.397, "b": 8.954, "c": 6.348}, "sites": [["Zr", "4e", 0, 0.25, 0.0986], ["Zr", "8g", 0.25, 0.5529, 0.25], ["Pt", "4e", 0, 0.25, 0.5175], ["C", "4a", 0, 0, 0]]}}, "notes_on_the_results": {"notes": ["The crystal lies 17 meV per atom above another structure of this formula, one from Alexandria in space group Cmcm. That structure has a formation energy of −0.947 eV per atom and 17.7 Å³ per atom, and is listed with 10 atoms in its primitive cell. On its own mesh of k-points, that structure's gap is zero in r²SCAN.", "No lower state came from starting with parallel or opposed spins."]}, "run_times": {"relaxation_and_ground_state": ["The learned potential PET-MAD, first guess at the structure, which DFT may not use (10 atoms): 12 s on 4 vCPUs (AMD EPYC).", "r²SCAN single point, 8 runs (10 atoms): from 14 s (192 k-points, light settings) to 40 s (192 k-points, spin-polarised, light settings) on 4 vCPUs (Intel Xeon), summing to 3.1 min.", "r²SCAN single point, 4 runs (20 atoms, spin-polarised, light settings): from 19 s (96 k-points) to 27 s (108 k-points) on 16 vCPUs (Intel Xeon), summing to 92 s.", "r²SCAN relaxation (10 atoms, 6×6×6 k-mesh, 5 steps): 11 s on 16 vCPUs (Intel Xeon).", "r²SCAN single point with band energies (10 atoms, 288 k-points, bands at 195 k-points): 14 s on 16 vCPUs (Intel Xeon).", "r²SCAN single point with density of states (10 atoms, 5×5×5 k-mesh, 10×10×10 k-mesh for the density of states): 9 s on 16 vCPUs (Intel Xeon).", "r²SCAN+SOC single point with density of states (10 atoms, 5×5×5 k-mesh, 10×10×10 k-mesh for the density of states): 38 s on 16 vCPUs (Intel Xeon).", "Together these used 57 vCPU-minutes."]}}